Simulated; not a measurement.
{"formula": "Cu7Ag", "space_group": "Pmmm", "property": "electron–phonon coupling and superconductivity", "method": {"name": "Harmonic phonons and their coupling to the electrons by linear response in r²SCAN, without spin–orbit coupling, and then the isotropic Eliashberg equations, with an assumed μ* of 0.13, the conventional value (arXiv:cond-mat/9604124), which we take at the phonons' root mean square energy", "program": "dft", "known_error": "In our tests on 39 superconductors it gave 0.3 to 5.5 times the measured transition temperature, and typically 1.3 times, on 20 its λ was typically 1.5 times the value inferred from experiment, and a few metals that hardly superconduct, or don't, got transitions of up to 12 K."}, "notes": ["The mesh of phonons stands for a supercell 13 Å wide. The electrons' smearing of 0.4 eV, with which the phonons were calculated, can hide a weak charge-density wave. For the sums over the Fermi surface, the phonons and their coupling were interpolated onto a much denser mesh.", "A transition temperature of zero means that none was found down to 0.1 K."], "values": {"electron_phonon_coupling_lambda": 0.13, "lambda_by_the_element_that_moves": {"Cu": 0.12, "Ag": 0.02}, "three_lowest_branches_share_of_lambda_percent": 20, "most_strongly_coupled_share_of_the_zone_that_gives_half_of_lambda_percent": 46, "superconducting_temperature_K": 0.0, "superconducting_temperature_at_other_mu_star_K": {"0.10": 0, "0.16": 0}, "superconducting_temperature_anisotropic_K": 0.0, "sommerfeld_coefficient_with_phonon_enhancement_mJ_per_K2_per_mol_of_formula_units": 6.1, "states_of_both_spins_at_fermi_level_per_eV_per_atom": 0.28, "plasma_energy_eV": 8.6, "root_mean_square_fermi_speed_1e6_m_per_s": 1.1, "coupling_weighted_logarithmic_mean_phonon_energy_meV": 17, "coupling_weighted_root_mean_square_phonon_energy_meV": 19, "lambda_times_mean_square_phonon_energy_meV2": 49, "phonon_energy_below_which_half_of_lambda_lies_meV": 18, "highest_phonon_energy_meV": 32}, "structure": {"cell": {"a": 2.634, "b": 3.479, "c": 10.666}, "sites": [["Cu", "1a", 0, 0, 0], ["Cu", "2q", 0, 0, 0.238], ["Cu", "2t", 0.5, 0.5, 0.1186], ["Cu", "2t", 0.5, 0.5, 0.3541], ["Ag", "1c", 0, 0, 0.5]], "relaxed_in": "r²SCAN", "starting_structure": "a calculated one from the Open Quantum Materials Database"}, "ground_state": {"method": "r²SCAN", "program": "dft", "energy_above_hull_meV_per_atom": 50, "magnetic_order": "none"}, "notes_on_the_results": {"notes": ["The values aren't for the structure given, but for the one to which it relaxes again in r²SCAN, where its volume is the same and its cell's proportions change by 2%.", "With an eighth of the points on the mesh for the Fermi surface, λ comes out 2% lower. The full mesh's density of states is within 3% of the converged one. The phonons' own mesh wasn't refined. At q = (0, 0, 0.5), q = (0, 0.5, 0), q = (0, 0.5, 0.5), q = (0.5, 0, 0), q = (0.5, 0, 0.5) and q = (0.5, 0.5, 0) in the reciprocal axes of the cell that is given, where a distortion would double the primitive cell, the phonons are merely interpolated, so an instability there could be missed."]}, "run_times": {"this_property": ["r²SCAN single point, 2 runs (8 atoms): 9 s (112 k-points) and 35 s (896 k-points) on 4 vCPUs (Intel Xeon).", "r²SCAN relaxation (8 atoms, 378 k-points, 6 steps): 23 s on 4 vCPUs (Intel Xeon 6975P-C).", "r²SCAN DFPT electron–phonon coupling with its ground state, Boltzmann resistivity and Eliashberg equations (8 atoms, 486 k-points, 18-point q-mesh, 9,216-point fine k- and q-mesh): 3.3 h on 60 vCPUs (Intel Xeon).", "Together these used 195 vCPU-hours."]}}